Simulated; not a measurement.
{"step": "Ir(acac)2* + H* → Ir(acac)* + Hacac*", "abbreviations": {"Hacac": "acetylacetone (enol), C5H8O2", "acac": "acetylacetonate, C5H7O2"}, "face": "Ir(211)", "about": "Part of a network of reactions for the thermal atomic layer deposition of Ir on itself. The slab was cut from the crystal at rev-vdW-DF2's lattice (a = 3.859 Å), and is 8.5 Å thick, with its lowest 50% of atoms held. It has (111) terraces three atoms wide, between (100) steps. In rev-vdW-DF2's tests of this slab with Cl, CO and an adatom, a finer k-mesh than the energies' moved an energy of adsorption by up to 0.008 eV (0.4%), a wider cell (where the site was the same) by 0.009 eV (0.5%), and more held layers by 0.02 eV (1.2%), where the percentages are of those energies' mean size.", "method": "Plane-wave PAW DFT in our DFT code. rev-vdW-DF2 made the structures and vibrations, from starts that learned potentials proposed, and r²SCAN+rVV10, optB88-vdW and RPBE are single points on those structures. optB88-vdW is close kin to rev-vdW-DF2, so their agreement shows little, and RPBE has no dispersion, so it binds large fragments too weakly. A star marks what is adsorbed. Each fragment is alone in its cell on a clean face, where a film that grows is crowded and rough. Energies are electronic, with no zero-point energy unless they say so. The slab is Ir120, with its lowest 60 atoms held, in a cell of 1.82 nm² by 25 Å, with a dipole correction. Its k-mesh is 2×2 shifted for structures and 2×2 shifted for energies, which are extrapolated from a Gaussian smearing of 0.2 eV. Each energy had a search for lower electronic states. rev-vdW-DF2's also tested for a magnet, and the other methods have spin only where it found one. Wavenumbers are with the slab held still, so by the reduced mass the stretch of a bond to one of its atoms is too low, by up to about half where that atom is much the lighter. Reactants and products are each at their lowest found, and apart, from runs that aren't among those timed here. Atoms count as bonded within 1.22 times the sum of their covalent radii plus 0.1 Å, and hollows of different stacking aren't told apart.", "search": "The learned potential PET-MAD began 64 scans, and refined the lowest. Another learned potential climbed from 32 copies of the lowest tops. A second search began from a low pose of Ir(acac)2* that DFT had relaxed. DFT tried 3 of the lowest paths, and a lower one may exist. Moves between sites and conformers are taken to be faster than the step. One calculator jumped between all these structures, which is the likely cause of any warning on its trajectory's energy.", "known_errors": ["Against 15 barriers of small molecules on Ru, Rh, Ir and NiAl, derived from measurements (three are those of functionals that match molecular beams, one of them RPBE), the mean absolute error was 0.41 eV (46% of the mean size) in rev-vdW-DF2, 0.50 (55%) in r²SCAN+rVV10, 0.35 (39%) in optB88-vdW and 0.16 (18%) in RPBE. On average rev-vdW-DF2 put the 7 from the gas 0.56 eV (77%) too low, the 5 splittings on the surface 0.29 eV (31%) too low and the 3 recombinations 0.28 eV (22%) too high. In rev-vdW-DF2, 29 differences between them of over 0.2 eV (0.87 on average) were 58% off, and 86% had the right sign. So rev-vdW-DF2 missed our pass mark (0.2 eV and 25%, with differences under 50% off and 85% right in sign). RPBE met it. Trends between faces are barely tested. No measured case had a halogen, a precursor or a large ligand, or was on Mo or a silicide.", "In all 26 whole reactions that were checked against tabulated enthalpies (of metal halides, carbonyls and RuO₄), all four methods put the way from the gaseous precursor to the film too far uphill, by a mean 1.6 to 1.9 eV a molecule (47% to 57% of the mean size). Their spread doesn't show this error, and how it's shared among the steps is unknown.", "A random 162 steps were searched again on PET-MAD alone, about three times as hard and from another seed. In rev-vdW-DF2 its top was over 0.1 eV lower (about 14% of a typical barrier) in 24, and that much higher in 11. Only 10 of the lower ones were converged saddles that lead to the products, and those were at most 0.5 eV lower.", "As a test of the program alone, VASP made r²SCAN+rVV10 single points on the same structures for 1099 steps of smaller fragments without spin. Its barriers differed from our DFT code's by a mean 0.004 eV (0.6% of their mean size), and by at most 0.03."], "outcome": "The top is a saddle that was converged on DFT's forces, with a negative curvature along its mode. DFT relaxations from its two sides gave the structures before and after it. Those could stop at 0.05 eV/Å, so either may be a shelf and no true minimum. It's the highest point of a path of several stages, not all of which DFT followed.", "top_above_the_reactants_eV": {"rev-vdW-DF2": 1.58, "r²SCAN+rVV10": 1.72, "optB88-vdW": 1.61, "RPBE": 1.64, "range": "0.14 eV, 9% of their mean size (0.14 eV without RPBE)"}, "reaction_energy_eV": {"rev-vdW-DF2": 0.15, "r²SCAN+rVV10": 0.22, "optB88-vdW": 0.18, "RPBE": -0.12, "range": "0.34 eV, 203% of their mean size (0.07 eV without RPBE)", "signs": "differ, but only by RPBE's"}, "rates": {"about": "By transition-state theory, at kT/h over the highest in free energy of the top and the two sides, with no tunnelling, diffusion or count of equivalent paths. Where two fragments meet, a constant is per site, and is to be multiplied by both coverages. The adsorbate's atoms vibrate harmonically on a rigid slab, with imaginary modes and those under 50 cm⁻¹ raised to that, which understates the entropy of what is loosely bound.", "°C": [200, 300, 400], "forward": {"rev-vdW-DF2_zero_point_change_to_the_top_eV": -0.06, "rev-vdW-DF2_prefactor_over_the_top_at_300_°C_per_s": "1.0e+13", "log10_rate_constant_per_s": {"rev-vdW-DF2": [-3.3, -0.4, 1.7], "r²SCAN+rVV10": [-4.7, -1.6, 0.6], "optB88-vdW": [-3.6, -0.6, 1.4], "RPBE": [-3.9, -0.9, 1.2], "range": [1.4, 1.2, 1.1], "range_without_RPBE": [1.4, 1.2, 1.1]}}, "backward": {"rev-vdW-DF2_zero_point_change_to_the_top_eV": -0.21, "rev-vdW-DF2_prefactor_over_the_top_at_300_°C_per_s": "8.2e+12", "log10_rate_constant_per_s": {"rev-vdW-DF2": [-0.3, 2.1, 3.8], "r²SCAN+rVV10": [-1.0, 1.5, 3.3], "optB88-vdW": [-0.2, 2.2, 3.8], "RPBE": [-3.7, -0.8, 1.4], "range": [3.5, 3.0, 2.4], "range_without_RPBE": [0.8, 0.7, 0.5]}}}, "in_rev-vdW-DF2": {"apart": {"Ir(acac)2*": "Ir to 5 Ir; C to 1 Ir (×4); O to 1 Ir (×2)", "H*": "H to 2 Ir", "Ir(acac)*": "Ir to 5 Ir; C to 1 Ir (×2); O to 1 Ir", "Hacac*": "C to 1 Ir (×3); O to 1 Ir"}, "along_the_path": {"before": {"eV_against_the_top_on_the_structures_mesh": -0.81, "parting_Ir1–O15_Å": 2.19, "forming_O7–H30_Å": 2.55, "bonded": "Ir to 5 Ir; C to 1 Ir (×4); O to 1 Ir (×2); H to 1 Ir"}, "top": {"eV_against_the_top_on_the_structures_mesh": 0.0, "parting_Ir1–O15_Å": 2.27, "forming_O7–H30_Å": 1.34, "bonded": "Ir to 5 Ir; C to 1 Ir (×4); O to 1 Ir (×2); H to 1 Ir"}, "after": {"eV_against_the_top_on_the_structures_mesh": -0.74, "parting_Ir1–O15_Å": 2.19, "forming_O7–H30_Å": 0.98, "bonded": "Ir to 5 Ir; C to 1 Ir (×4); O to 1 Ir"}}, "at_the_top": {"bonds_to_the_slab_Å": {"Ir1–Ir(s)": [2.57, 2.65, 2.66, 2.68, 2.81], "C6–Ir(s)": [2.12], "O7–Ir(s)": [2.18], "C8–Ir(s)": [2.18], "C20–Ir(s)": [2.16], "O21–Ir(s)": [2.22], "C22–Ir(s)": [2.2], "H30–Ir(s)": [1.95]}, "own_bonds_Å": {"C2–C6": 1.5, "C6–O7": 1.41, "C6–C8": 1.47, "C8–C10": 1.46, "C10–C11": 1.5, "Ir1–O15": 2.27, "C10–O15": 1.27, "C16–C20": 1.51, "Ir1–O21": 2.21, "C20–O21": 1.39, "C20–C22": 1.46, "C22–C24": 1.45, "C24–C25": 1.5, "Ir1–O29": 2.09, "C24–O29": 1.27}, "bader_charge_e": -0.29, "bader_charges_e": {"Ir1": 0.58, "C2": 0.04, "C6": 0.4, "O7": -0.95, "C8": -0.14, "C10": 0.84, "C11": 0.01, "O15": -1.07, "C16": 0.03, "C20": 0.46, "O21": -0.94, "C22": -0.12, "C24": 0.81, "C25": 0.01, "O29": -1.06}, "work_function_eV": {"clean": 5.53, "with_it": 4.49}, "d_band_centre_of_the_bonded_atoms_when_clean_eV": -2.08, "largest_move_of_a_slab_atom_Å": 0.18, "wavenumbers_cm-1": "1444i 53 71 74 81 90 95 99 119 128 140 147 154 180 188 191 202 206 220 231 237 262 291 314 328 332 378 381 415 428 517 522 535 549 558 564 581 648 744 788 841 874 879 907 934 941 954 975 984 987 989 992 1008 1015 1089 1112 1200 1217 1240 1265 1326 1330 1332 1350 1353 1382 1385 1402 1409 1411 1414 1416 1423 1428 1456 1496 2897 2912 2921 2922 2934 2982 2990 2990 2996 3030 3046 3052 3058 3059", "structure_Å": "Ir1 0.00 0.00 0.84; C2 5.54 2.55 2.71; H3 5.00 3.50 2.80; H4 5.76 2.15 3.71; H5 6.50 2.76 2.20; C6 4.77 1.53 1.92; O7 5.52 0.36 1.69; C8 3.33 1.24 1.98; H9 3.10 0.17 1.88; C10 2.14 1.97 2.43; C11 2.24 3.25 3.21; H12 1.23 3.62 3.44; H13 2.78 4.01 2.62; H14 2.80 3.09 4.15; O15 0.98 1.52 2.20; C16 -3.76 -1.17 2.69; H17 -4.23 -2.15 2.56; H18 -4.40 -0.41 2.20; H19 -3.71 -0.93 3.76; C20 -2.37 -1.14 2.11; O21 -1.82 0.13 2.08; C22 -1.54 -2.33 2.27; H23 -2.08 -3.20 2.65; C24 -0.11 -2.36 2.53; C25 0.48 -3.57 3.17; H26 0.38 -4.43 2.48; H27 1.55 -3.41 3.37; H28 -0.05 -3.84 4.10; O29 0.67 -1.42 2.21; H30 6.35 0.39 0.63; Ir(s) -0.25 1.28 -1.38; Ir(s) 0.28 -1.47 -1.37; Ir(s) 2.13 0.28 -0.72; Ir(s) -2.43 0.86 0.08; Ir(s) -1.93 -1.93 0.15; Ir(s) 3.92 2.09 0.06; Ir(s) 4.56 -0.67 0.03; Ir(s) 6.83 -0.07 -1.20"}}, "notes": ["Whatever has over nine atoms other than H is in a wider cell than the rest. Each energy is taken against its own cell's clean slab."], "run_times": ["a search for a fragment's poses with the learned potential PET-MAD (149 atoms): 2,235 s on 16 vCPUs (Intel Xeon).", "a search for a step's saddles with the learned potential PET-MAD, 2 runs (150 atoms): 6,384 to 7,706 s each on 16 vCPUs (AMD EPYC).", "rev-vdW-DF2 search for a saddle and its ends in our DFT code, with the learned potential PET-MAD choosing the steps, 3 runs (150 atoms): 2,678 to 14,300 s each on 16 vCPUs (AMD EPYC, Intel Xeon).", "rev-vdW-DF2 relaxation of a slab in our DFT code (120 atoms): 117 s on 16 vCPUs (AMD EPYC).", "rev-vdW-DF2 single point on a slab in our DFT code, with a search for lower electronic states, 3 runs (120 to 150 atoms): 74 to 692 s each on 16 vCPUs (AMD EPYC).", "r²SCAN+rVV10 single point on a slab in our DFT code, with a search for lower electronic states, 2 runs (120 to 150 atoms): 294 to 320 s each on 16 vCPUs (AMD EPYC).", "optB88-vdW single point on a slab in our DFT code, with a search for lower electronic states, 2 runs (120 to 150 atoms): 106 to 258 s each on 16 vCPUs (AMD EPYC, Intel Xeon).", "RPBE single point on a slab in our DFT code, with a search for lower electronic states, 2 runs (120 to 150 atoms): 81 to 102 s each on 16 vCPUs (AMD EPYC).", "searches for saddles and their ends with a learned potential, and not DFT (150 atoms): 47 s on one shared H100.", "rev-vdW-DF2 relaxation of a held top in our DFT code, with the learned potential PET-MAD choosing the steps (150 atoms): 258 s on 16 vCPUs (AMD EPYC).", "rev-vdW-DF2 force constants of an adsorbate by finite differences in our DFT code, 5 runs (150 atoms): 1,588 to 3,153 s each on 16 vCPUs (AMD EPYC, Intel Xeon)."]}